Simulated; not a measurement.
{"formula": "Mg3CuGa3", "space_group": "C2/m", "property": "plasma frequency and Fermi velocity", "method": {"name": "r²SCAN", "program": "The DFT code and BoltzTraP2 26.3.1", "known_error": "In our tests on 28 metals, its plasma frequencies missed the measured ones by 13% in the median and were mostly too high, most of all in the magnets Fe and FeSn, at 1.7 and 2.6 times the measured."}, "notes": ["BoltzTraP2 interpolated the bands from 5522 irreducible k-points. The sums over the Fermi surface are at 300 K, without spin–orbit coupling. The plasma frequency is Drude's, unscreened. All electrons are taken to have one mean free path λ, which isn't calculated. Correlations that make electrons heavier are left out."], "structure": {"cell": {"a": 9.688, "b": 4.141, "c": 13.389, "beta": 108.23}, "sites": [["Mg", "4i", 0.0284, 0, 0.3831], ["Mg", "4i", 0.1032, 0, 0.9196], ["Mg", "4i", 0.2378, 0, 0.2313], ["Cu", "4i", 0.2602, 0, 0.6098], ["Ga", "4i", 0.3596, 0, 0.4559], ["Ga", "4i", 0.386, 0, 0.9225], ["Ga", "4i", 0.4745, 0, 0.7638]], "relaxed_in": "r²SCAN", "starting_structure": "a calculated one from the Alexandria database"}, "values": {"plasma_frequency_eV": 5.62, "rms_fermi_velocity_1e5_m_per_s": 8.43, "resistivity_times_mean_free_path_1e-16_ohm_m2": 14.3, "lowest_plasma_frequency_eV": 4.75, "highest_plasma_frequency_eV": 6.49, "resistivity_times_mean_free_path_along_best_axis_1e-16_ohm_m2": 11.2, "resistivity_times_mean_free_path_along_worst_axis_1e-16_ohm_m2": 18.0}, "ground_state": {"method": "r²SCAN", "program": "dft", "energy_above_hull_meV_per_atom": 30, "magnetic_order": "none"}, "notes_on_the_results": {"notes": ["The plasma frequency is 6.49 eV along b, 5.49 at 5° from the normal to the ab plane and 4.75 at 5° from a, with a root mean square of 5.62. On their own k-mesh, these sums have 0.31 states per eV and atom at the Fermi level.", "The resistivity times λ is 11.2 × 10⁻¹⁶ Ω m² along b, 15.3 at 11° from the normal to the ab plane and 18.0 at 11° from a, with a harmonic mean of 14.3."]}, "run_times": {"this_property": ["r²SCAN single point with band energies, 13 runs (14 atoms, 200 k-points): from 16 s (bands at 82 k-points) to 62 s (bands at 1,381 k-points) on 16 vCPUs (AMD EPYC), summing to 8.8 min.", "BoltzTraP2, band interpolation and Boltzmann transport, 4 runs (14 atoms): from 5 s (7 bands, 82 irreducible k-points) to 25 s (9 bands, 1,796 irreducible k-points) on 4 vCPUs (AMD EPYC), summing to 52 s.", "BoltzTraP2, band interpolation and Boltzmann transport (14 atoms, 9 bands, 5,522 irreducible k-points): 1.7 min on 32 vCPUs (AMD EPYC).", "Together these used 3.3 vCPU-hours."]}}